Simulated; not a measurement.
{"formula": "K2NaPuCl6", "space_group": "P2_1/c", "property": "relaxed structure and formation energy", "method": {"name": "r²SCAN+U (U = 1 eV on Pu)", "program": "dft", "known_error": "On 18 oxides and halides of Np and Pu in our tests, each left out of the fit of its elements' energies, it missed measured formation enthalpies by 0.04 eV per atom on average, but, partly against estimated enthalpies, it put some halides 0.05 to 0.27 too low."}, "notes": ["A learned potential took the relaxation's first steps, and DFT finished it. No distortion of lower symmetry was looked for, except any that an order of spins or orbitals brings, so the crystal may be unstable against one.", "The values with spin–orbit coupling rest on a further run, with no atom moved and the spins started along c. All the others leave it out.", "The hull is built from a list of measured and predicted phases of these elements, in the same method. Most of those were relaxed by a learned potential and then loosely by DFT, which in a few left the potential's cell as it was.", "The energies of the metals with a U, and of O₂, F₂ and Cl₂, each have a shift that is fitted to measured formation enthalpies.", "The density takes Pu's mass number as 244.", "A label such as Cl1 counts that element's sites, in the structure's order.", "The formation energy is relative to bcc K, bcc Na, Pu's fitted energy and Cl₂'s fitted energy.", "Our list of phases has no other structure of this formula, so none was compared.", "The moments on plutonium are the spins alone, without the orbital moment, which opposes the spin and is usually as large or larger. The real moments on plutonium, and their order, may be quite different, or they may vanish. With five 5f electrons plutonium's real moment is about 1 μB at most, and with six it is zero, so a larger spin here doesn't mean a larger real moment.", "Plutonium has no stable isotope, so this crystal is radioactive.", "The formation energy isn't corrected for spin–orbit coupling.", "In our tests on NpO₂ and PuO₂, the gap in r²SCAN+U was 0.9 to 1.4 eV too narrow (against the measured gaps in McCleskey et al., J. Appl. Phys. 113, 013515, 2013).", "With spin–orbit coupling a gap in r²SCAN+U is usually too narrow, so it needn't be nearer the real one than the gap without.", "r²SCAN+U can choose the wrong magnetic order, or give one to a crystal that really has none."], "caution": "Some of these results are doubtful; see the notes after them.", "values": {"formation_energy_eV_per_atom": -2.316, "energy_above_hull_meV_per_atom": 23, "band_gap_eV": 2.06, "gap_is_direct": true, "least_direct_gap_eV": 2.06, "density_g_per_cm3": 3.17, "volume_Å3_per_atom": 29.24, "magnetic_order": "ferromagnetic", "kind_of_order_is_decided_in_this_method": false, "net_moment_μB_per_formula_unit": 5.0, "band_gap_with_spin_orbit_eV": 1.81, "dimensions_of_bonding": 3, "is_polar": false, "nearest_neighbours_Å": {"Pu–Cl": 2.72, "Na–Cl": 2.78, "K–Cl": 3.13}, "neighbours": {"K": "8 Cl at 3.13 to 3.75 Å [1 more Cl at 4.33 Å]", "Na": "6 Cl (2 at 2.78, 2 at 2.80 and 2 at 2.82 Å) [NaCl₆ octahedron]", "Pu": "6 Cl (4 at 2.72 and 2 at 2.75 Å) [PuCl₆ octahedron]", "Cl1": "1 Pu at 2.72 Å, 1 Na at 2.82 Å and 3 K (1 at 3.16, 1 at 3.37 and 1 at 3.64 Å)", "Cl2": "1 Pu at 2.75 Å, 1 Na at 2.80 Å and 3 K (1 at 3.17, 1 at 3.36 and 1 at 3.75 Å)", "Cl3": "1 Pu at 2.72 Å, 1 Na at 2.78 Å and 2 K at 3.13 and 3.16 Å"}, "lowest_mixture_of_other_formulas": [{"formula": "K2PuCl5", "space_group": "Pnma", "share_of_atoms": 0.8, "formation_energy_eV_per_atom": -2.403, "structure_is_from": "the Materials Project"}, {"formula": "NaCl", "space_group": "Fm-3m", "share_of_atoms": 0.2, "formation_energy_eV_per_atom": -2.086, "structure_is_from": "the Materials Project"}], "energy_above_that_mixture_meV_per_atom": 23}, "structure": {"cell": {"a": 7.256, "b": 7.712, "c": 12.617, "beta": 124.08}, "sites": [["K", "4e", 0.2205, 0.0757, 0.7474], ["Na", "2a", 0, 0, 0], ["Pu", "2d", 0.5, 0, 0.5], ["Cl", "4e", 0.1426, 0.1931, 0.4456], ["Cl", "4e", 0.2532, 0.702, 0.4427], ["Cl", "4e", 0.3639, 0.0363, 0.252]], "relaxed_in": "r²SCAN+U (U = 1 eV on Pu)", "before_relaxation": {"source": "a calculated one from the Alexandria database", "space_group": "P2_1/c", "cell": {"a": 7.353, "b": 7.778, "c": 12.845, "beta": 124.43}, "sites": [["K", "4e", 0.2263, 0.0689, 0.75], ["Na", "2a", 0, 0, 0], ["Pu", "2d", 0.5, 0, 0.5], ["Cl", "4e", 0.1475, 0.1955, 0.4437], ["Cl", "4e", 0.2576, 0.7071, 0.446], ["Cl", "4e", 0.3621, 0.0396, 0.2549]]}}, "notes_on_the_results": {"notes": ["Through its 6 Cl, Na shares corners with 6 Pu. Through its 6 Cl, Pu shares corners with 6 Na. That count leaves out K.", "The magnetic order is undecided, since the lowest states are too close to rank with confidence. The spins lie 7.3 Å or more apart and hardly couple, so they would be paramagnetic at all but the lowest temperatures.", "Occupations of the f shells' natural orbitals, out of 1 for each spin, with U = 1 eV on Pu: Pu, majority 1.00, 0.99 × 4, 0.07 × 2 and minority 0.04 × 2, 0.03, 0.02 × 2, 0.01, 0.00. These 5f orbitals are found without spin–orbit coupling, which would mix them, so the real states are combinations of them.", "The electrons with a U may settle in several states, and this is the lowest that a search found in this cell.", "The band gap is direct, at the zone-boundary point k = (0.5, 0, 0). Both edges of the gap belong to the majority spin. Here k is in the reciprocal axes of the conventional cell."]}, "run_times": {"relaxation_and_ground_state": ["The learned potential PET-OMat, first guess at the structure, which DFT may not use (20 atoms): 8 s on 4 vCPUs (Intel Xeon).", "r²SCAN+U single point, 14 runs (spin-polarised): from 10 s (20 atoms, 24 k-points, light settings) to 2.3 min (40 atoms, 36 k-points) on 16 vCPUs, summing to 10 min.", "r²SCAN+U single point, 2 runs (20 atoms, 12 k-points, spin-polarised, light settings): 70 to 71 s each on 4 vCPUs (Intel Xeon).", "r²SCAN+U search for the lowest filling of the orbitals, 2 runs (20 atoms, 4 k-points, spin-polarised, light settings): 66 s to 2.8 min each on 4 vCPUs (Intel Xeon).", "r²SCAN+U relaxation (20 atoms, 24 k-points, spin-polarised, 6 steps): 3.0 min on 16 vCPUs (Intel Xeon).", "r²SCAN+U single point with band energies, 3 runs (20 atoms, spin-polarised): from 15 s (12 k-points, bands at 16 k-points) to 2.8 min (72 k-points, bands at 54 k-points) on 16 vCPUs, summing to 4.6 min.", "r²SCAN+U+SOC single point with band energies, 2 runs (20 atoms, 12 k-points): 5.5 min (bands at 16 k-points) and 14 min (with a search for the band edges over many further k-points) on 16 vCPUs (Intel Xeon).", "Together these used 10 vCPU-hours."]}}